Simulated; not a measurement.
{"formula": "W4Ni2C", "space_group": "Fd-3m", "property": "a calculation that gave no result", "of": {"calculation": "a search for hops in a learned potential", "settings": {"ion": "W", "by": "vacancy"}}, "method": {"name": "a search for hops in a learned potential, for the crystal as relaxed in r²SCAN", "program": "UPET 0.3.1, and the DFT code"}, "structure": {"origin_choice": 2, "cell": {"a": 11.246}, "sites": [["W", "16c", 0, 0, 0], ["W", "48f", 0.4339, 0.125, 0.125], ["Ni", "32e", 0.208, 0.208, 0.208], ["C", "16d", 0.5, 0.5, 0.5]], "relaxed_in": "r²SCAN", "starting_structure": "a calculated one from the Materials Project"}, "ground_state": {"method": "r²SCAN", "program": "dft", "energy_above_hull_meV_per_atom": 2, "magnetic_order": "none"}, "notes_on_the_results": {"notes": ["No barrier is given for W by vacancies, since the lowest path that was found between W's own sites needs a hop of 2.87 Å, while Ni's lie 2.43 Å from them, so that a cycle of jumps through those, which isn't tried, may be lower. So DFT had no sound path to calculate. The search ran in the learned potential PET-MAD, in a supercell of 112 atoms that repeats every 11.2 Å, with the crystal's lattice held. The vacancy and its saddles were then relaxed again in a cell of 224 atoms (15.9 Å), whose energies are given. The vacancy is lowest at W1. It is 0.56 eV higher at W2. Energies are counted from the vacancy's lowest form. The vacancy's lowest hops are one from W1 to W2, of 2.87 Å, with its saddle at 3.06 eV; one from W2 to W2, of 3.04 Å along ⟨110⟩, at 3.49 eV. Of 4 candidate hops, 2 were followed to a saddle. The search dropped 1 of the 4 beforehand, for lying over about 5 eV halfway or for sliding to another resting place. As the potential relaxes them, without DFT, the hops that it followed to a saddle cross the crystal in all three directions at 3.06 eV, which fails a check and may be far off. That figure doesn't count as a value. Every barrier, place, length and energy here, but the perfect crystal's, comes from structures that the learned potential relaxed and DFT didn't. Within one search, any second potential only recalculates the energies, with no atom moved, and its figures aren't given here."]}, "run_times": {"this_calculation": ["The learned potential PET-MAD, relaxations and nudged elastic bands for a vacancy's hops, then single points of the smaller cell in PET-OMat (111 atoms, at least 2 paths, minima and saddles relaxed again with 223 atoms): 3.1 min on 16 vCPUs (AMD EPYC)."]}}